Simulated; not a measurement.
{"formula": "YCu4Ge2", "space_group": "Cmmm", "property": "orbital make-up of the electronic states", "method": {"name": "r²SCAN, with Löwdin's projections of the states", "program": "our DFT code", "known_error": "In our tests on 61 crystals, our DFT code and VASP agreed within 0.05 eV on a centre and 1 point on a share nine times in ten, but another choice of orbitals often changes a share by 10 to 60% of itself, and typically moves a centre by 0.1 eV, or by 0.3 for an early metal's d and 0.7 for a metal's p."}, "notes": ["Our DFT code projects the states on free atoms' orbitals, made orthogonal by Löwdin's method, and our own script averages over energy, so counts and shares are approximate.", "A shell's centre is the mean energy of the middle 80% of its filled states, over all its element's atoms, and its marks are the means around their 10% and 90% points. Its count includes its share of the bonds, so a formally empty shell has one too.", "Energies are from the Fermi level, and states are counted down to −12 eV, or −17 for Y 4d, Ge 4s and Ge 4p. A shell may have gaps between its marks, so its centre is a mean and needn't be a level. Weight in a distant band can pull a mark far out, and the centre too.", "Densities of states are of both spins, and are converged to about 5%, except beside narrow peaks and in dips. Those at the Fermi level are averaged over about 0.1 eV, so beside a steep edge they take in its tail.", "The rest of the states lies in shells that aren't named, such as most elements' outer s, or in no orbital, as between the atoms. Most metals' empty p shells aren't projected on, so their neighbours' counts and shares take in part of that weight.", "The d shell of Y is wide enough to take in part of the neighbours' states, so its weight in the filled states and at the Fermi level can be too high."], "structure": {"cell": {"a": 4.009, "b": 13.29, "c": 4.012}, "sites": [["Y", "2a", 0, 0, 0], ["Cu", "4i", 0, 0.3081, 0], ["Cu", "4j", 0, 0.1912, 0.5], ["Ge", "4j", 0, 0.406, 0.5]], "relaxed_in": "r²SCAN", "starting_structure": "a guess, made by putting other elements into a known structure and scaling its cell"}, "values": {"filled_shells": {"Y 4d": {"electrons_per_atom": 2.2, "centre_eV": -2.75, "lower_mark_eV": -8.3, "upper_mark_eV": -0.4}, "Cu 3d": {"electrons_per_atom": 9.7, "centre_eV": -3.31, "lower_mark_eV": -4.6, "upper_mark_eV": -2.1}, "Ge 4s": {"electrons_per_atom": 1.4, "centre_eV": -9.42, "lower_mark_eV": -11.3, "upper_mark_eV": -3.1}, "Ge 4p": {"electrons_per_atom": 3.3, "centre_eV": -3.73, "lower_mark_eV": -6.9, "upper_mark_eV": -0.9}}, "states_at_the_fermi_level_per_eV_per_atom": 0.27, "mean_states_per_eV_per_atom_in_ranges_from_the_fermi_level": {"−1.5 to 0 eV": 0.42, "−0.3 to 0 eV": 0.29, "0 to 0.3 eV": 0.27, "0 to 1.5 eV": 0.28}, "shares_at_the_fermi_level_percent": {"Ge 4p": 27, "Y 4d": 25, "Cu 3d": 20, "Ge 4s": 4, "the rest": 25}, "states_at_the_fermi_level_per_eV_per_atom_of_its_element": {"Y 4d": 0.47, "Cu 3d": 0.093, "Ge 4s": 0.04, "Ge 4p": 0.26}}, "ground_state": {"method": "r²SCAN", "program": "our DFT code", "energy_above_hull_meV_per_atom": 57, "magnetic_order": "none"}, "notes_on_the_results": {"notes": ["Within 1.5 eV of the Fermi level the density of states, per eV and atom and averaged over about 0.1 eV, is highest (0.59) at the lower end of that range. Within 1.5 eV of the Fermi level it is lowest (0.19) at the upper end of that range.", "The remaining notes are on the crystal's structure and ground state.", "Another structure of this formula, one from Alexandria in space group P4_2/mnm, lies 15 meV per atom below the crystal."]}, "run_times": {"this_property": ["Our DFT code, r²SCAN single point with density of states (7 atoms, 9×9×9 k-mesh, 4,624-point k-mesh for the density of states): 19 s on 16 vCPUs (AMD EPYC)."]}}